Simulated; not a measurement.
{"formula": "InSbS4", "space_group": "P2/m", "property": "surface energy and band edges", "of": {"face": "(1 0 1)", "terminations": ["half a plane of S, with In at 0.28 Å beneath it as cut", "half a plane of S, with S at 1.49 Å and Sb at 1.89 Å beneath it as cut"]}, "method": {"name": "r²SCAN+rVV10 on a slab, with HSE06 for the band edges that are marked so", "program": "dft", "known_error": "We haven't tested such a face's values against measurement."}, "notes": ["The surface stress is rough: in our test on one face of a metal, it went from 0.8 to 1.9 N/m with the mesh and the thickness.", "Layers, chains or molecules can stay where the learned potential left them, with forces under the limit, so the outer atoms' moves are unsure.", "The cut leaves half of one plane on each side, and a face that ends in a whole plane can have very different values.", "The cut breaks 6.3 In–S (2.61 to 2.64 Å) and 4.7 Sb–S (2.50 Å) bonds per nm², for the two new faces together.", "The slab's two sides differ, so its energy and stress are their means, and any pair of numbers is in the order of the terminations.", "The slab is bare and stoichiometric. A learned potential (PET-OMat) chose its cut and starting positions, from which r²SCAN+rVV10 relaxed it, with its middle held. A reconstruction may have been missed.", "The values leave out spin–orbit coupling.", "The remaining notes are on the crystal's structure and ground state.", "Without spin–orbit coupling, a narrow gap in r²SCAN+rVV10 of a compound of Sb, Te, Hg or Tl can be too wide as well as too narrow."], "caution": "Some of these results are doubtful; see the notes after them.", "structure": {"cell": {"a": 6.381, "b": 3.666, "c": 5.909, "beta": 89.8}, "sites": [["In", "1a", 0, 0, 0], ["Sb", "1e", 0.5, 0.5, 0], ["S", "2m", 0.3423, 0, 0.251], ["S", "2n", 0.1817, 0.5, 0.7544]], "relaxed_in": "r²SCAN+rVV10", "starting_structure": "a calculated one from the Alexandria database", "slab": {"atoms": 72, "thickness_A": 26.1, "surface_cell": {"a": 7.33, "b": 8.68, "gamma": 90.0}}}, "values": {"mean_surface_energy_J_per_m2": 0.4, "ionisation_energy_eV": null, "electron_affinity_eV": null, "mean_tensile_surface_stress_averaged_over_directions_N_per_m": -0.1, "outer_atoms_move_out_from_slab_middle_A": [{"S": 0.04}, {"S": -0.86}]}, "ground_state": {"method": "r²SCAN+rVV10", "program": "dft", "energy_above_hull_meV_per_atom": 66, "magnetic_order": "none"}, "notes_on_the_results": {"notes": ["Once relaxed, the slab seems to have an electric field inside, which tilts its levels from one face to the other. So its levels are unreliable, and aren't given as values.", "Relaxing forms new S–S bonds of 2.00 Å.", "It moves S atoms by up to 2.8 Å, so the values are of a face that has rearranged, and may no longer end as it was cut.", "The slab has no gap, because its faces have states of their own or charge passes between them. Moments or a larger reconstruction could open a gap and lower the energy."]}, "run_times": {"this_property": ["The learned potential PET-OMat, first guess at the structure, which DFT may not use (6 atoms): 7 s on 4 vCPUs (AMD EPYC).", "The learned potential PET-OMat, screening and relaxations of candidate slabs, 3 runs (at most 128 atoms): from 62 s (1 face) to 2.7 min (13 faces) on 16 vCPUs (AMD EPYC), summing to 6.0 min.", "r²SCAN+rVV10 relaxation in a fixed cell, 7 runs (cell with vacuum): from 19 s (18 atoms, 28 k-points, 4 steps) to 2.9 min (72 atoms, 25 k-points, 8 steps) on 16 vCPUs, summing to 9.5 min.", "r²SCAN+rVV10 single point, 13 runs: from 7 s (12 atoms, 128 k-points) to 3.4 min (72 atoms, 56 k-points, cell with vacuum) on 16 vCPUs (AMD EPYC), summing to 13 min.", "r²SCAN+rVV10 single point, 2 runs: 12 s (6 atoms, 240 k-points) and 17 s (18 atoms, 15 k-points, cell with vacuum) on 4 vCPUs (AMD EPYC).", "r²SCAN+rVV10 single point with band energies, 2 runs (cell with vacuum): 20 s (24 atoms, 40 k-points, bands at 26 k-points) and 2.0 min (84 atoms, 15 k-points, bands at 17 k-points) on 16 vCPUs (AMD EPYC).", "r²SCAN+rVV10 single point with band energies, 2 runs (6 atoms, bands at 1 k-point): 9 s (108 k-points) and 10 s (144 k-points) on 4 vCPUs (AMD EPYC).", "HSE06 single point with band energies (6 atoms, 108 k-points, bands at 7 k-points): 10 s on 16 vCPUs (AMD EPYC).", "HSE06 single point, 3 runs (cell with vacuum): from 26 s (18 atoms, 15 k-points) to 4.2 min (60 atoms, 6 k-points) on 16 vCPUs (AMD EPYC), summing to 7.4 min.", "Together these used 10 vCPU-hours.", "These runs were for 3 cuts of its faces together."]}}